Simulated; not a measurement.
{"formula": "Cs2AgYI6", "space_group": "Fm-3m", "property": "electric field gradients and quadrupole couplings", "method": {"name": "r²SCAN+rVV10", "program": "dft", "known_error": "In our tests on 74 crystals, 83 quadrupole couplings of various elements lay typically 10% from the measured ones, and within 25% four times in five, though small ones can be far off."}, "notes": ["The gradients are for atoms at rest. Vzz is the tensor's principal value of largest size. A coupling is the size of eQVzz/h, for the isotope's tabulated quadrupole moment Q (Stone, IAEA, INDC(NDS)-0833, 2021).", "Spin–orbit coupling is left out, which can move the gradients at and beside I. In our tests it moved some heavy elements' by next to nothing, and Bi's in Bi₂Se₃ by over half.", "The remaining notes are on the crystal's structure and ground state.", "r²SCAN+rVV10 puts Cu's and Ag's filled d levels too high, so such a compound's gap is typically 1 to 2 eV too narrow, and can close.", "With spin–orbit coupling a gap in r²SCAN+rVV10 is usually too narrow, so it needn't be nearer the real one than the gap without."], "structure": {"cell": {"a": 11.965}, "sites": [["Cs", "8c", 0.25, 0.25, 0.25], ["Ag", "4a", 0, 0, 0], ["Y", "4b", 0.5, 0.5, 0.5], ["I", "24e", 0.2494, 0, 0]], "relaxed_in": "r²SCAN+rVV10", "starting_structure": "a calculated one from the Materials Project"}, "values": {"sites": {"Cs": {"Vzz_1e21_V_per_m2": 0.0}, "Ag": {"Vzz_1e21_V_per_m2": 0.0}, "Y": {"Vzz_1e21_V_per_m2": 0.0}, "I": {"Vzz_1e21_V_per_m2": 21.9, "asymmetry": 0.0, "Vzz_axis": "along ⟨100⟩ (along its bonds to Ag and Y)", "isotope": "127I", "quadrupole_coupling_size_MHz": 364, "highest_NQR_line_MHz": 109}}}, "ground_state": {"method": "r²SCAN+rVV10", "program": "dft", "energy_above_hull_meV_per_atom": 17, "magnetic_order": "none"}, "notes_on_the_results": {"notes": ["Among the atoms of I, Vzz lies along 3 different directions.", "By Löwdin's projections, I's p orbital along the axis of Vzz holds 1.72 electrons, and the two across it 1.84 each on average. These counts move charge from anions to cations, so they compare only between sites with like neighbours, and to about 0.03 electron. In our tests an imbalance of under 0.2 electron followed the gradient poorly."]}, "run_times": {"this_property": ["r²SCAN+rVV10 single point with electric field gradients (10 atoms, 5×5×5 k-mesh): 29 s on 4 vCPUs (Intel Xeon).", "r²SCAN+rVV10 single point (10 atoms, 5×5×5 k-mesh): 39 s on 4 vCPUs (Intel Xeon).", "Together these used 4.5 vCPU-minutes."]}}